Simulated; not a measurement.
{"formula": "SrHg2O2Cl2", "space_group": "P2_1/c", "property": "point defect", "of": {"defect": "Li on Hg's site", "site": ["Hg", "4e", 0.397, 0.6696, 0.3658]}, "method": {"name": "r²SCAN supercell at one k-point, searched from several starting structures in PBEsol, relaxed in VASP, given its energies by single points in our DFT code, corrected for its size, and set against HSE06's band edges", "program": "VASP 6.6.1 for the supercells' structures, with our DFT code for their energies, our DFT code for the band edges and the permittivity, and pydefect 0.10.1 for the correction", "known_error": "Twenty-four acceptors' levels were 0.26 eV from measured ones on average, and mostly too deep, and localised holes were up to 0.8 eV too deep; formation energies were 0.5 eV off for Schottky and Frenkel pairs, nearly all in halides, and a like calculation of neutral oxygen vacancies was 0.8 eV off. All those tests but the oxygen vacancies' had VASP's energies for the supercells, and not our DFT code's. The cells weren't relaxed again in our DFT code, which would usually change the energies only slightly. A capture's relaxation and emission peak are more sensitive to that."}, "notes": ["The remaining notes are on the crystal's structure and ground state.", "The gap in r²SCAN is typically 20 to 30% too narrow, by our tests."], "caution": "Some of these results are doubtful; see the notes after them.", "structure": {"cell": {"a": 8.297, "b": 7.103, "c": 11.597, "beta": 122.32}, "sites": [["Sr", "4e", 0.1523, 0.1236, 0.3752], ["Hg", "4e", 0.233, 0.5629, 0.6051], ["Hg", "4e", 0.397, 0.6696, 0.3658], ["O", "4e", 0.1522, 0.6827, 0.7288], ["O", "4e", 0.3266, 0.0767, 0.9972], ["Cl", "4e", 0.0924, 0.1777, 0.6273], ["Cl", "4e", 0.4572, 0.6024, 0.1137]], "relaxed_in": "r²SCAN", "starting_structure": "a calculated one from the Materials Project"}, "values": {"host_band_gap_eV": 3.08, "stable_charges": null, "transition_levels": [{"charges": "+2/+1", "above_valence_band_eV": null, "below_conduction_band_eV": null}, {"charges": "+1/0", "above_valence_band_eV": null, "below_conduction_band_eV": null}, {"charges": "0/-1", "above_valence_band_eV": 1.33, "below_conduction_band_eV": 1.75, "kind": "hole localised at the defect"}], "formation_energy_with_fermi_level_at_valence_band_top_eV": {"+2": null, "+1": null, "0": 1.39, "-1": 2.73}, "formation_energy_with_fermi_level_in_mid_gap_eV": 1.18, "growth_for_these_energies": {"chemical_potentials_from_elements_at_0_K_eV": {"Li": -2.75, "Hg": 0.0}, "in_equilibrium_with": ["elemental Hg", "solid SrCl₂ from the Materials Project", "solid Li₂HgO₂ from our own calculations"]}, "unpaired_electrons": {"+2": null, "+1": 0, "0": 1, "-1": 0}, "capture_of_a_carrier": {"charge_before": 0, "captures": "electron", "zero_phonon_line_eV": 1.75, "relaxation_energy_eV": 1.1, "mean_phonon_energy_meV": 27, "huang_rhys_factor": 40.0, "classical_barrier_to_nonradiative_capture_eV": 0.1, "emission_peak_if_radiative_eV": 0.65, "emission_width_at_300_K_eV": 0.59}}, "ground_state": {"method": "r²SCAN", "program": "our DFT code", "energy_above_hull_meV_per_atom": 0, "magnetic_order": "none"}, "notes_on_the_results": {"notes": ["Charges from +3 to −1 were calculated, in a supercell of 56 atoms whose images lie 10.9 Å apart. There, at one mean-value k-point, away from Γ, VASP relaxed 18 defect structures with PBEsol, and then, with r²SCAN, the best at each charge that the defect held. A relaxation stops, often at its first step in the second functional, once it is predicted to gain under 4 meV more in the first or 8 meV in the second, and that gain is counted. One that runs out of steps may have up to 50 meV left. The size correction (after Kumagai and Oba) uses a static permittivity of 9.7 to 10.9 by axis. Of two sites it is on the one that is lowest at a charge of −1, by 0.13 eV in PBEsol. Its other charges were started only there, and on another site its levels may differ.", "Aligned by the mean electrostatic potential, HSE06's valence-band top lies 0.58 eV below r²SCAN's, and its conduction-band bottom 0.34 eV above r²SCAN's, whose gap is 2.16 eV with the supercell's settings. These values leave out spin–orbit coupling, which narrows the ground state's gap by 0.03 eV. Unless it is said below, a deep level stays put while those edges move, so its depth changes by that edge's shift.", "The formation energies and levels are from single points in our DFT code with r²SCAN, at the same k-point, on the structures that VASP relaxed: the perfect cell's and the defect's at charges of +3, +2, +1, 0 and −1, and also as the trapped hole distorts it. The elements' energies are our DFT code's too, as the chemical potentials are. The structures, the spins, the orbitals that decide which states count and the relaxation that follows a capture are VASP's. So are r²SCAN's own gap and band edges above, and the energy by which the perfect crystal traps a carrier, which therefore compares only roughly with the energies here.", "At the level (0/−1) the hole is localised on a single O (one with 1 Hg, 1 Li and 2 Sr neighbours). Its energy is taken from the orbital that it empties, in the distorted cell with that orbital filled, since r²SCAN would spread it out, and moves with the valence-band top from r²SCAN to HSE06.", "At a charge of −1, it has 3 O at 2.03 Å and 1 Cl at 2.81 Å, where Hg had 2 O at 2.08 Å, and lies 0.4 Å off the site. At a charge of +2, with one unpaired electron and 85% of the atoms' spin on two O, it has 3 O at 1.84 to 2.14 Å and 1 Cl at 2.41 Å, where Hg had 2 O at 2.08 Å, and lies 0.5 Å off the site, and one O atom has moved 2.0 Å off its site, and two O have formed a bond of 1.35 Å. At a charge of 0 the defect has the localised hole. 82% of its orbital is on one O, with 8% on one Hg nearby. The O's bond to Li, of 2.02 Å, lengthens by 0.06 Å, its bond to Hg, of 2.03 Å, hardly changes, and its 2 bonds to Sr, of 2.45 to 2.59 Å, lengthen by between 0.16 and 0.85 Å. The O moves 0.52 Å relative to those neighbours.", "At a charge of +1 it or the atoms near it can rearrange, but the best such structure that was found misses being stable by 0.28 eV where it comes nearest: it has 3 O at 1.91 to 1.98 Å and 2 Cl at 2.54 to 2.65 Å, where Hg had 2 O at 2.08 Å, and lies 0.6 Å off the site, and one O atom has moved 1.9 Å off its site, and two O have formed a bond of 1.51 Å.", "By these energies the crystal can't form from Cl₂ and O₂ at 1000 K and 1 bar (−1.20 eV for Cl and −1.10 eV for O), so the growth that needs the least of those gases is taken, whether or not it is the best.", "At a charge of 0 the defect can capture an electron from the conduction-band bottom, which frees 1.75 eV. The atoms then move, by 6.6 amu^½ Å in mass-weighted distance, and give 1.10 eV to phonons, so the emission peaks at 0.65 eV. Of that relaxation, 0.31 eV is the correction for the cell's size, mostly for the ions' polarisation beyond it. The motion and its forces are only those within the cell. By the forces that set off that motion, the phonons' mean energy is 27 meV, and so the Huang–Rhys factor is 40. That makes the band 0.41 eV wide at half its height in the cold, and 0.59 eV at 300 K. The two states' parabolas cross 0.10 eV up, which is the classical barrier to capture without light. Any error in HSE06's gap passes into these energies. Stiff modes rule the phonons' mean energy, so the Huang–Rhys factor is a lower bound. In our tests in GaN, this method's emission peaks were 0.15 to 0.9 eV too low.", "The closed shell at a charge of +1 came out unstable beside a stable open one, from whose structure it wasn't started. So a lower form or spin of it may have been missed, and its energy and levels aren't settled. By this method a hole also traps itself in the perfect crystal, by 0.36 eV, so no more than the rest of its depth binds it to the defect.", "These numbers aren't settled, and are only for information. With the Fermi level at the valence-band top, the formation energy came out at 1.16 eV at a charge of +1.", "With the Fermi level less than 0.36 eV below the conduction-band bottom its energy is below zero, so it would form until it had pushed the Fermi level back.", "Only the nearest neighbours are listed, so longer bonds may be left out. HSE06 often makes so wide a gap too narrow, by a few tenths of an eV or, in the widest, by over 2 eV, so levels may lie further from one edge or both than is given, and one just inside the true gap may be missed. The edges' error also passes into the formation energies of charged states, and of those with a shallow or localised carrier.", "With two or more holes, this defect may have a lower structure than the search found, since two O atoms can then bond, and not every pair was tried. So the values that this is likeliest to change aren't given, and the others are for the structures that were found."]}, "run_times": {"this_property": ["Our DFT code, r²SCAN single point (28 atoms, 18 k-points): 21 s on 4 vCPUs (Intel Xeon).", "Our DFT code, HSE06 single point with band energies (28 atoms, 18 k-points, bands at 1 k-point): 3.6 min on 32 vCPUs (Intel Xeon).", "Our DFT code, r²SCAN single point with band energies (28 atoms, 36 k-points, bands at 4 k-points): 13 s on 16 vCPUs (AMD EPYC).", "Our DFT code, r²SCAN DFPT Γ-point phonons, permittivity and Born charges with their ground state (28 atoms, 36 k-points, further k-points of its own for the field's response): 4.4 min on 16 vCPUs (Intel Xeon).", "pydefect, finite-size charge corrections, 27 runs: 2 to 3 s each on 4 vCPUs (AMD EPYC), summing to 67 s.", "Our DFT code, r²SCAN single point, 7 runs (56 atoms, 1 k-point): from 23 s (charged cell) to 2.1 min (spin-polarised, charged cell) on 4 vCPUs (Intel Xeon), summing to 6.0 min.", "Our DFT code, r²SCAN single point with band energies (28 atoms, 36 k-points, bands at 12 k-points): 39 s on 4 vCPUs (Intel Xeon).", "Its runs, timed or not, include those on the perfect crystal, and any on an element, but not those behind its hull of competing phases."]}}